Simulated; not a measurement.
{"formula": "CuNbO3", "space_group": "C2/m", "property": "Seebeck coefficient against doping and temperature", "of": {"carriers": "electrons"}, "method": {"name": "Boltzmann equation at a constant relaxation time, on HSE06's bands with spin–orbit coupling, as our own script fitted them to its levels and r²SCAN's", "program": "The DFT code and BoltzTraP2 26.3.1"}, "notes": ["BoltzTraP2 interpolated the bands from 152 k-points that symmetry leaves distinct, and misses further points near the edges by about 1 meV.", "Each mass is that of one parabolic band with as many electrons and the same conductivity or Seebeck coefficient.", "While one sign of carrier conducts, the coefficient depends on how the relaxation time changes with energy, and not on its length. The second set of values has scattering in proportion to the density of states, which in doped crystals missed measurements by more, nearly always falling short, and sometimes had the wrong sign.", "The highest power factor is sought among the dopings of 10¹⁷ to 10²¹ per cm³ that give the coefficient the carriers' own sign, and leave the Fermi level within 0.5 eV of the gap.", "Doping only moves the Fermi level in the static crystal's bands, which is crude at 10²¹ per cm³. Phonon drag and polarons are left out, and whether the crystal can be so doped or so heated isn't calculated.", "The remaining notes are on the crystal's structure and ground state.", "r²SCAN binds monovalent Cu in oxides too weakly against divalent Cu and the metal, by about 0.1 eV for each Cu atom in our test against measurement. So it makes Cu₂O unstable against CuO and Cu, though the real one is stable.", "r²SCAN puts Cu's and Ag's filled d levels too high, so such a compound's gap is typically 0.8 to 1.5 eV too narrow, and can close."], "caution": "Some of these results are doubtful; see the notes after them.", "values": {"net_doping_per_cm3": [1e+18, 1e+19, 1e+20, 1e+21], "seebeck_coefficient_microvolt_per_K": {"300 K": [-741, -543, -344, -140], "600 K": [-764, -566, -367, -160], "900 K": [-770, -572, -373, -165]}, "seebeck_coefficient_with_scattering_by_density_of_states_microvolt_per_K": {"300 K": [-734, -536, -340, -152], "600 K": [-778, -580, -381, -178], "900 K": [-788, -589, -390, -185]}, "seebeck_coefficient_by_axis_microvolt_per_K": {"best conducting": {"300 K": [-746, -548, -349, -143], "600 K": [-764, -566, -366, -158], "900 K": [-769, -570, -371, -162]}, "second": {"300 K": [-711, -512, -315, -126], "600 K": [-768, -569, -371, -172], "900 K": [-783, -585, -386, -183]}, "third": {"300 K": [-727, -529, -330, -122], "600 K": [-746, -548, -348, -135], "900 K": [-763, -565, -366, -161]}}, "conductivity_over_relaxation_time_1e18_per_ohm_m_s": {"300 K": [0.0074, 0.074, 0.73, 6.7], "600 K": [0.0055, 0.055, 0.55, 5.0], "900 K": [0.0043, 0.043, 0.43, 3.9]}, "conductivity_over_relaxation_time_by_axis_1e18_per_ohm_m_s": {"best conducting": {"300 K": [0.019, 0.19, 1.9, 17], "600 K": [0.014, 0.14, 1.4, 13], "900 K": [0.011, 0.11, 1.1, 9.9]}, "second": {"300 K": [0.0029, 0.029, 0.28, 2.2], "600 K": [0.002, 0.02, 0.19, 1.7], "900 K": [0.0016, 0.016, 0.16, 1.5]}, "third": {"300 K": [0.00052, 0.0051, 0.05, 0.4], "600 K": [0.00034, 0.0034, 0.033, 0.28], "900 K": [0.00025, 0.0025, 0.024, 0.21]}}, "fermi_level_above_the_conduction_band_bottom_eV": {"300 K": [-0.17, -0.11, -0.05, 0.02], "600 K": [-0.38, -0.26, -0.14, -0.01], "900 K": [-0.6, -0.42, -0.24, -0.05]}, "conductivity_mass_in_electron_masses": {"300 K": [3.8, 3.8, 3.9, 4.2], "600 K": [5.1, 5.1, 5.2, 5.7], "900 K": [6.5, 6.5, 6.6, 7.3]}, "seebeck_mass_in_electron_masses": {"300 K": [6.8, 6.8, 6.7, 5.6], "600 K": [4.1, 4.1, 4.0, 3.3], "900 K": [2.8, 2.8, 2.8, 2.3]}, "highest_power_factor_over_relaxation_time_1e10_W_per_m_K2_s": {"300 K": 15, "600 K": 13, "900 K": 11}, "doping_at_that_power_factor_per_cm3": {"300 K": 6e+20, "600 K": 7e+20, "900 K": 7e+20}, "seebeck_coefficient_at_that_power_factor_microvolt_per_K": {"300 K": -189, "600 K": -199, "900 K": -201}, "gap_of_these_bands_eV": 2.19}, "structure": {"cell": {"a": 9.545, "b": 8.549, "c": 6.746, "beta": 90.47}, "sites": [["Cu", "4g", 0, 0.1536, 0], ["Cu", "4i", 0.2184, 0, 0.2057], ["Nb", "4h", 0, 0.2015, 0.5], ["Nb", "4i", 0.2519, 0, 0.7297], ["O", "4i", 0.1287, 0, 0.4435], ["O", "4i", 0.3161, 0, 0.9803], ["O", "8j", 0.0956, 0.1636, 0.761], ["O", "8j", 0.131, 0.3381, 0.3913]], "relaxed_in": "r²SCAN", "starting_structure": "a measured one from the Crystallography Open Database"}, "ground_state": {"method": "r²SCAN", "program": "dft", "energy_above_hull_meV_per_atom": 32, "magnetic_order": "none"}, "notes_on_the_results": {"notes": ["The bands are r²SCAN's, corrected by a fit to HSE06's own levels at 50 k-points. Near the edges the fit misses a point that is left out of it by about 12 meV, on average.", "The bands have a gap of 2.19 eV, against a gap of 1.22 eV in r²SCAN with spin–orbit coupling.", "Within 0.3 eV of their bottom, the conduction bands have minima at a point near k = (0, 0.6, 0) (2 valleys). Here k is in the reciprocal axes of the conventional cell. Valleys with a barrier of under 15 meV between them count as one.", "The values without an axis are for grains of all orientations side by side. In so low a symmetry the axes are the conductivity's principal ones, which are found anew at each doping and temperature. It can conduct under 5% as well along the third as it does at best, so the coefficient there is of little use."], "on_the_method": {"known_error": "In our only tests with gaps over 1 eV in r²SCAN, on three oxides and TiCoSb, whose gaps reach 2.2 eV, it fell short of all 14 measured coefficients, typically by a third."}}, "run_times": {"this_property": ["r²SCAN+SOC single point with band energies, 5 runs (20 atoms, 36 k-points): from 12 s (bands at 8 k-points) to 41 s (bands at 69 k-points) on 16 vCPUs (AMD EPYC), summing to 2.5 min.", "Gaussian-process model of a hybrid's correction to the bands, 4 runs: 2 s each on 4 vCPUs (AMD EPYC), summing to 8 s.", "HSE06+SOC single point with band energies, 6 runs (20 atoms, 18 k-points, light settings): from 79 s (bands at 6 k-points) to 1.7 min (bands at 9 k-points) on 32 vCPUs (AMD EPYC), summing to 8.8 min.", "BoltzTraP2, band interpolation and Boltzmann transport (20 atoms, 11 bands, 152 irreducible k-points): 4 s on 4 vCPUs (AMD EPYC).", "BoltzTraP2, band interpolation and search for valleys (20 atoms, 11 bands, 152 irreducible k-points): 2 s on 4 vCPUs (AMD EPYC).", "Together these used 5.4 vCPU-hours."]}}